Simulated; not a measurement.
{"formula": "PbF2", "space_group": "Fm-3m", "property": "sound speeds, the Debye temperature, and rough estimates of the thermal conductivity", "method": {"name": "Christoffel's equation for sound, starting from the crystal as relaxed in SCAN", "program": "VASP 6.6.1", "run_in": "SCAN", "by_quantity": ["Debye temperature, longitudinal speed of sound, transverse speed of sound: SCAN, from the elastic constants"], "in_general": "The elastic constants, from strained cells in the ground state's own method, give the speeds and the Debye temperature. Cahill's model gives the conductivity of a glass, and Slack's formula a rough one for the crystal, with no scattering calculated and the anharmonicity guessed from Poisson's ratio. In our test on 51 measured crystals, with r²SCAN's elastic constants, Slack's was typically off by a factor of 2.6, either way. The ground state's own program gives the stresses. Our own scripts fit the elastic constants to them, and apply the published formulas."}, "structure": {"cell": {"a": 5.906}, "sites": [["Pb", "4a", 0, 0, 0], ["F", "8c", 0.25, 0.25, 0.25]], "relaxed_in": "SCAN", "starting_structure": "a measured one from the Crystallography Open Database"}, "values": {"longitudinal_sound_speed_of_a_polycrystal_in_km/s": 3.81, "shear_sound_speed_of_a_polycrystal_in_km/s": 1.79, "Debye_mean_of_the_sound_speeds_in_km/s": 2.01, "highest_sound_speed_in_any_direction_in_km/s": 3.85, "lowest_sound_speed_in_any_direction_in_km/s": 1.75, "acoustic_impedance_of_a_polycrystal_in_MRayl": 30.1, "Debye_temperature_from_the_elastic_constants_in_K": 232, "least_lattice_thermal_conductivity_at_300_K_by_Cahill's_model_in_W/(m_K)": 0.58, "lattice_thermal_conductivity_at_300_K_by_Slack's_formula_in_W/(m_K)": 2.6}, "notes_on_the_results": {"notes": ["Sound, from the elastic constants by VASP's SCAN: in a polycrystal 3.81 km/s lengthwise and 1.79 in shear, from a bulk modulus of 81.1 GPa, a shear modulus of 25.2 GPa and a density of 7.91 g/cm³. Its acoustic impedance is 30.1 MRayl.", "The three waves' speeds in km/s are 3.85, 1.75 and 1.75 along a. Over all directions they range from 1.75 to 3.85.", "Debye temperature: 232 K, from a mean speed of 2.01 km/s, which is over the single crystal's directions and weights the slowest waves most.", "Cahill's model gives 0.58 W/(m K) at 300 K for the conductivity that its lattice would have as a glass, which is roughly the least that it could have.", "Slack's formula gives 2.6 W/(m K) at 300 K, for 3 atoms in the primitive cell and a Grüneisen parameter of 2.21, which is only guessed from Poisson's ratio, 0.36. No scattering of phonons was calculated."]}, "run_times": {"this_calculation": ["The learned potential PET-OMat, finite-difference Hessian to precondition DFT's relaxation, 2 runs (3 atoms): 7 to 8 s each on 4 vCPUs (AMD EPYC).", "VASP, SCAN relaxation in a fixed cell for the elastic constants, 2 runs (3 atoms, 7×7×7 k-mesh, 2 steps): 59 s to 2.0 min each on 4 vCPUs.", "Together these used 13 vCPU-minutes."]}}